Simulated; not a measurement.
{"formula": "Cs2TcI2Br4", "space_group": "I4/mmm", "property": "magnetic ordering temperature, exchange couplings and magnons", "method": {"name": "r²SCAN+rVV10 fit to collinear orders' energies, with a classical Monte Carlo", "program": "The DFT code and UppASD 6.0.2", "known_error": "On insulators in our tests, it came within a quarter of the measured ordering temperature for 8 of 17, and was mostly too high."}, "notes": ["The couplings are from the energies of collinear orders, with the relaxed crystal held. 10 runs were made, in cells of up to 36 atoms. The k-meshes have 9 to 27 points.", "The magnons are from linear spin-wave theory without anisotropy.", "The Curie–Weiss temperature is much rougher than an ordering temperature, and can have the wrong sign where couplings compete.", "A coupling's neighbours are the number of such pairs that an atom of its first site has, on average.", "With the same couplings, quantum spins S would have mean-field and Curie–Weiss temperatures (S + 1)/S times as large as these classical ones.", "The values leave out spin–orbit coupling.", "The remaining notes are on the crystal's structure and ground state.", "Without a U, the gap in r²SCAN+rVV10 of a compound with moments on an open d shell can be several times too narrow.", "With spin–orbit coupling a gap in r²SCAN+rVV10 is usually too narrow, so it needn't be nearer the real one than the gap without.", "r²SCAN+rVV10 can choose the wrong magnetic order, or give one to a crystal that really has none."], "structure": {"cell": {"a": 7.836, "c": 10.555}, "sites": [["Cs", "4d", 0, 0.5, 0.25], ["Tc", "2a", 0, 0, 0], ["I", "4e", 0, 0, 0.2597], ["Br", "8h", 0.2281, 0.2281, 0]], "relaxed_in": "r²SCAN+rVV10", "starting_structure": "a calculated one from the Alexandria database"}, "values": {"neel_temperature_K": 32, "mean_field_temperature_K": 43, "curie_weiss_temperature_K": -58, "model_keeps_the_order": true, "magnon_bandwidth_meV": 8.7, "fastest_magnon_speed_km_per_s": 7.0, "slowest_magnon_speed_km_per_s": 4.4, "mean_spins_with_what_they_induce_μB": {"Tc": 3.0}, "chief_couplings": [{"pair": "Tc–Tc", "distance_Å": 7.65, "neighbours": 8, "spins": "opposed", "J_meV": -1.63}, {"pair": "Tc–Tc", "distance_Å": 7.84, "neighbours": 4, "spins": "parallel", "J_meV": -0.47}]}, "ground_state": {"method": "r²SCAN+rVV10", "program": "dft", "energy_above_hull_meV_per_atom": 7, "magnetic_order": "antiferromagnetic"}, "notes_on_the_results": {"notes": ["They are fitted to E = −Σ J e·e over pairs of unit vectors, so a positive J favours parallel spins. There are 2 couplings, out to 7.8 Å, which take in those of longer bonds. The fit misses the energies by 0.08 meV per spin, where those energies span 13 meV per spin.", "All of one atom's couplings add up to: Tc +11.2 meV. In such a sum each counts as positive where it favours this order. In the model, parallel spins lie 13 meV per spin above this order, with the structure held.", "In the model this order is stable against every small turn, so no spiral, canting or other order lies lower."]}, "run_times": {"this_property": ["r²SCAN+rVV10 single point, 4 runs (18 atoms, spin-polarised): from 27 s (3×3×3 k-mesh) to 37 s (16 k-points) on 4 vCPUs (Intel Xeon), summing to 2.1 min.", "r²SCAN+rVV10 single point, 6 runs (spin-polarised): from 10 s (18 atoms, 18 k-points) to 34 s (36 atoms, 9 k-points) on 16 vCPUs, summing to 2.2 min.", "UppASD, classical Heisenberg Monte Carlo temperature scan with the model's ground state and spin waves (2 spins and 12 couplings per cell, supercells of some thousands of spins): 19 s on 16 vCPUs (Intel Xeon).", "Together these used 48 vCPU-minutes."]}}